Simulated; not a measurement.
{"molecule": "SiH3Me", "what": "The cross section and rate for the ionisation of methylsilane by electrons, with its polarisability, in the gas", "formula": "CH6Si", "ligands": {"Me": "methyl"}, "about": "Each species is calculated as one molecule in vacuum, in its lowest form found. Molecules are chosen to fill series, and some have never been made.", "series": ["The ions of carbosilanes, in the gas", "The ions of MH3Me, in the gas", "The ions of SiMeX3, in the gas", "The ions of SiH3X, in the gas", "The ions of SiHₙMe, in the gas", "The ions of SiH₄₋ₙMeₙ, in the gas"], "method": {"structure": "The lowest form found of the neutral, a singlet, from starts that the learned potential OrbMol-v2 proposed. It was relaxed in ωB97X-D3(BJ), in PySCF.", "cross_section": "The binary-encounter-Bethe (BEB) model of Kim and Rudd (Phys. Rev. A 50, 3954), a formula with no fitted constant, on the binding and kinetic energies of Hartree–Fock orbitals from PySCF 2.15.1. Those are in def2-TZVP. The level with the largest share (98%) of the orbital that ωB97X-D3(BJ)'s ion lacks is moved to ωB97M-V's vertical ionisation energy, as is any that lies above that, and the others keep Hartree–Fock's energies, which are often too deep. The rates depend strongly on those levels, so they're rougher than the peak. It's the total over all the ions that a collision gives, but leaves out excitation followed by autoionisation. Orbitals of like energies are listed together. Atoms beyond Ne have that basis uncontracted, and SBKJC core potentials, after Huo and Kim (Chem. Phys. Lett. 319, 576). Ionisation from those cores is left out.", "on_G₀W₀'s_levels": "The same sum, on ωB97X-D3(BJ)'s orbitals in that basis, with their binding energies from PySCF's G₀W₀ (density-fitted, by analytic continuation), and with no level moved. Each estimates a band of the photoelectron spectrum, without spin–orbit coupling, though beyond about 20 eV a real band often breaks up into satellites. Levels that DFT puts deeper than 40 eV only keep DFT's energies, and are marked so. A level's make-up is Löwdin's, in the free atoms' orbitals.", "dipole_and_polarisability": "ωB97M-V without its VV10 term, in PySCF, with all electrons in x2c-TZVPPall and diffuse functions. The polarisability is the electronic part alone, from the dipole in small static fields."}, "checks_against_measurements": ["On 13 measured peak cross sections of main-group molecules (etchants, CO2 and halides of Si, Ga, Ge and Sn), BEB on Hartree–Fock's levels is off by a mean of 1.54 Å² (20.6%), and it misses the limits that were set beforehand (20% in values, 50% in their differences, and 85% of those with the right sign). Its mean signed error is -9.8%, and its largest is 3.71 Å². Its differences between related molecules are 38% off, and 10 of the 11 that are clearly not zero have the right sign. On those 13, BEB on G₀W₀'s levels is off by 22.7%, and misses the limits too. On 7 more (alcohols, oxides of nitrogen and C2H2), which are too few to judge, the two are off by 12.5% and 20.6%, or 16.1% and 19.5% with a rough value for SiMe4.", "The rates, and the cross sections away from the peak, aren't checked.", "On 240 measured photoelectron bands up to 20 eV, of 50 small closed-shell molecules with no metal (matched in order), G₀W₀ is off by a mean of 0.24 eV (1.6%) and at most 1.0 eV, which passes the limit of 3% that was set beforehand. On 58 measured first bands of closed shells, many with heavy atoms, G₀W₀ is off by a mean of 0.15 eV (1.3%) and at most 0.5 eV, which passes the limit of 3% that was set beforehand. Radicals' aren't checked.", "On 16 measured polarisabilities (of hydrides, halides, three metallocenes and OsO4), ωB97M-V is off by a mean of 0.31 Å³ (3.6%), which passes the limit of 6% that was set beforehand, as do its trends. It had no case like this one, so this counts as unchecked."], "vertical_ionisation_energy_eV": {"ωB97M-V": 11.69, "PBE0-D3(BJ)": 11.53, "r²SCAN-D4": 11.45, "B2GP-PLYP-D3(BJ)": 11.65, "CCSD(T)": 11.76}, "Hartree–Fock_orbitals_[binding_eV,kinetic_eV,electrons]": [[12.4, 24.5, 2, "moved to the ionisation energy"], [12.7, 16.3, 4], [15.4, 23.8, 4], [19.0, 11.9, 2], [25.8, 31.0, 2], [305.0, 435.9, 2]], "BEB_cross_section_Å²": {"12 eV": 0.0318, "15 eV": 0.805, "20 eV": 2.65, "30 eV": 5.24, "50 eV": 7.08, "70 eV": 7.3, "100 eV": 6.92, "200 eV": 5.26, "500 eV": 2.97, "1000 eV": 1.77}, "its_peak": {"eV": 66, "Å²": 7.31}, "BEB_rate_coefficient_for_Maxwellian_electrons_m³_per_s": {"kT = 2 eV": {"value": 1.1e-16, "with_the_methods'_highest_and_lowest_ionisation_energies": [1e-16, 1.1e-16]}, "kT = 3 eV": {"value": 1.1e-15, "with_the_methods'_highest_and_lowest_ionisation_energies": [1.1e-15, 1.2e-15]}, "kT = 5 eV": {"value": 8.9e-15, "with_the_methods'_highest_and_lowest_ionisation_energies": [8.8e-15, 9.1e-15]}, "kT = 10 eV": {"value": 5.1e-14, "with_the_methods'_highest_and_lowest_ionisation_energies": [5e-14, 5.1e-14]}}, "on_G₀W₀'s_levels": {"G₀W₀_levels_[binding_eV,kinetic_eV,electrons,make-up]": [[11.9, 24.8, 2, "54% C 2p, 23% Si 3p"], [12.4, 16.7, 4, "61% H 1s, 31% Si 3p"], [14.7, 23.9, 4, "54% C 2p, 36% H 1s"], [17.7, 12.3, 2, "41% H 1s, 40% Si 3s"], [22.9, 31.3, 2, "50% C 2s, 36% H 1s"], [279.2, 435.5, 2, "99% C 1s", "DFT's"]], "BEB_cross_section_Å²": {"12 eV": 0.00748, "15 eV": 0.917, "20 eV": 2.94, "30 eV": 5.68, "50 eV": 7.55, "70 eV": 7.74, "100 eV": 7.3, "200 eV": 5.52, "500 eV": 3.11, "1000 eV": 1.85}, "its_peak": {"eV": 65, "Å²": 7.76}, "BEB_rate_coefficient_for_Maxwellian_electrons_m³_per_s": {"kT = 2 eV": 1.2e-16, "kT = 3 eV": 1.3e-15, "kT = 5 eV": 9.8e-15, "kT = 10 eV": 5.5e-14}, "agreement": "Its first level, at 11.92 eV, is 2% above ωB97M-V's vertical ionisation energy without its spin–orbit shift. Its peak is 6% above that on Hartree–Fock's levels, and its rate at kT = 3 eV is 12% above theirs."}, "in_ωB97M-V": {"dipole_moment_D": 0.79, "mean_polarisability_Å³": 6.38}, "atoms_in_ωB97X-D3(BJ)_Å": "Si 0.000 0.000 0.000; H 0.835 -1.144 -0.448; H -0.950 0.339 -1.091; H -0.786 -0.433 1.185; C 1.073 1.475 0.423; H 1.773 1.229 1.225; H 1.652 1.795 -0.447; H 0.461 2.318 0.752", "run_times": ["ωB97X-D3(BJ) relaxations of a neutral species, with its vibrations, and its single points in four functionals and with spin–orbit coupling, and its ions at that structure, its Hartree–Fock orbitals and its dipole in small fields, in PySCF (8 atoms): 126 s on 4 vCPUs (AMD EPYC).", "ωB97X-D3(BJ) single points of a neutral and its cation, with the neutral's Hartree–Fock orbitals and G0W0 levels, in PySCF (8 atoms): 20 s on 4 vCPUs (Intel Xeon)."]}